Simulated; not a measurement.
{"formula": "BaAu2S2", "space_group": "I4_1/amd", "property": "pair of antisites", "of": {"defect": "Au and Ba on each other's sites", "charge": 0}, "method": {"name": "r²SCAN+rVV10 supercell, relaxed in a fixed cell", "program": "dft", "known_error": "It wasn't checked against measurement; in our tests larger cells changed it by up to 0.52 eV, and may change it by more where the two atoms aren't neighbours or leave their sites."}, "notes": ["Two nearby atoms of unlike elements, from among Au and Ba, were exchanged in a supercell of 60 atoms that repeats every 12.0 Å, and all atoms were relaxed in the fixed cell.", "Only the neutral defect was calculated, though in a crystal with a gap a charged one may cost less.", "The values leave out spin–orbit coupling.", "The remaining notes are on the crystal's structure and ground state.", "The gap in r²SCAN+rVV10 is typically 20 to 30% too narrow, by our tests."], "structure": {"origin_choice": 2, "cell": {"a": 6.411, "c": 12.801}, "sites": [["Ba", "4a", 0, 0.75, 0.125], ["Au", "8d", 0, 0, 0.5], ["S", "8e", 0, 0.25, 0.1201]], "relaxed_in": "r²SCAN+rVV10", "starting_structure": "a measured one from the Crystallography Open Database"}, "values": {"energy_to_exchange_two_nearby_atoms_eV": 2.37}, "ground_state": {"method": "r²SCAN+rVV10", "program": "dft", "energy_above_hull_meV_per_atom": 0, "magnetic_order": "none"}, "notes_on_the_results": {"notes": ["The pair is Au–Ba (3.92 Å), whose exchange takes 2.37 eV.", "The mean distance to the atoms that were nearest to each site goes from 2.31 to 2.93 Å with Ba on Au's site (2 S) and from 3.18 to 3.12 Å with Au on Ba's site (6 S, which end at 2.36 to 3.98 Å). Those atoms are each site's nearest before the swap, and needn't be so afterwards. The distances that shorten by 0.4 Å or more, to under 3.6 Å, are 1 Au–Ba from 3.92 to 3.43 Å, 2 Au–S from 3.21 to 2.37 Å, 2 Ba–S from 3.90 to 3.17 Å, 1 Au–S from 3.90 to 3.13 Å and 2 Au–S from 3.90 to 3.50 Å. In all, 1 Ba and 3 S move by 0.7 to 1.0 Å.", "The crystal's gap in r²SCAN+rVV10 is 1.79 eV, and the swap leaves no level deep in it, and no free electrons or holes.", "A learned potential (PET-OMat) gave DFT its first guess. It also pushed the atoms around this pair to look for other minima, and the lowest that it reached in that way went back in DFT."]}, "run_times": {"this_property": ["The learned potential PET-OMat, relaxations of a supercell with an antisite pair (60 atoms, 1 defect position): 46 s on 16 vCPUs (Intel Xeon).", "r²SCAN+rVV10 relaxation in a fixed cell, 3 runs (60 atoms, 4 k-points): from 19 s (5 steps) to 2.8 min (14 steps) on 16 vCPUs, summing to 4.2 min.", "r²SCAN+rVV10 single point, 5 runs (60 atoms): from 23 s (12 k-points) to 71 s (4 k-points, spin-polarised) on 16 vCPUs, summing to 4.2 min.", "r²SCAN+rVV10 single point, 2 runs (10 atoms): 10 s (24 k-points) and 29 s (72 k-points) on 4 vCPUs (Intel Xeon).", "Together these used 2.5 vCPU-hours.", "Its runs, timed or not, include those on the perfect crystal."]}}